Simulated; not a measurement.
{"formula": "NiGeSe3", "space_group": "C2/m", "property": "Bader charges", "method": {"name": "r²SCAN+rVV10, with Bader's analysis of the density", "program": "our DFT code", "known_error": "In our tests on over 100 crystals, our DFT code's and VASP's mean charges of an element differed by 0.01 e in the median, and by about 0.3 e at most, in perchlorates, where our DFT code's match a calculation with all the electrons."}, "notes": ["Sites are numbered by element in the order of the structure's list, and are given only where an element's atoms differ by 0.05 e or more.", "A Bader charge is not an oxidation state: in a salt it's usually smaller, and in an alloy it also counts how the atoms share the space.", "Our own script averages the atoms' charges, and gives any maximum of the density on a bond between two like atoms of a non-metal or metalloid to those atoms."], "caution": "The crystal's structure or ground state is in some doubt; see the notes after the results.", "structure": {"cell": {"a": 14.774, "b": 3.513, "c": 9.271, "beta": 104.78}, "sites": [["Ni", "4i", 0.1194, 0, 0.4676], ["Ge", "4i", 0.4133, 0, 0.2017], ["Se", "4i", 0.1303, 0, 0.9699], ["Se", "4i", 0.3159, 0, 0.3728], ["Se", "4i", 0.4204, 0, 0.7003]], "relaxed_in": "r²SCAN+rVV10", "starting_structure": "a calculated one from the Alexandria database"}, "values": {"mean_charges_e": {"Ni": 0.41, "Ge": 0.97, "Se": -0.46}, "charges_of_unlike_sites_e": {"Se1": -0.52, "Se2": -0.44, "Se3": -0.42}, "mean_basin_volumes_Å3": {"Ni": 14.4, "Ge": 15.5, "Se": 28.8}}, "ground_state": {"method": "r²SCAN+rVV10", "program": "our DFT code", "energy_above_hull_meV_per_atom": 49, "magnetic_order": "none"}, "notes_on_the_results": {"notes": ["The remaining notes are on the crystal's structure and ground state.", "The crystal's relaxation moved far from the starting structure.", "At its size, the gap in r²SCAN+rVV10 is typically 20 to 40% too narrow, by our tests, and can be under half the real one."]}, "run_times": {"this_property": ["Our DFT code, r²SCAN+rVV10 single point with Bader charges (10 atoms, 180 k-points): 13 s on 16 vCPUs (AMD EPYC)."]}}